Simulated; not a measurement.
{"formula": "Fe10OF19", "space_group": "Amm2", "property": "relaxed structure and formation energy", "method": {"name": "r²SCAN+U (U = 2.5 eV on Fe)", "program": "dft", "known_error": "On oxides and halides with a U in our tests, it missed measured formation enthalpies by 0.03 eV per atom and volumes by 1% on average. Its competing phases and elements may have used any of our builds. Put on one zero, their energies agreed within 0.13 meV per atom in nine of ten, but about one magnetic run in fifty ended in another state."}, "notes": ["A learned potential took the relaxation's first steps, and DFT finished it. No distortion of lower symmetry was looked for, except any that an order of spins or orbitals brings, so the crystal may be unstable against one.", "The hull is built from a list of measured and predicted phases of these elements, in the same method. Most of those were relaxed by a learned potential and then loosely by DFT, which in a few left the potential's cell as it was.", "The energies of the metals with a U, and of O₂, F₂ and Cl₂, each have a shift that is fitted to measured formation enthalpies.", "In our tests on fluorides of Cr and Co, the method favoured the metal's higher valence by about 0.2 eV per metal atom, which bears on the energy above the hull.", "A label such as Fe1 counts that element's sites, in the structure's order.", "The formation energy is relative to Fe's fitted energy, O₂'s fitted energy and F₂'s fitted energy.", "In our tests on five chlorides and bromides, the gap in r²SCAN with a U was up to 1.5 eV too narrow. We have tested no fluoride, whose gap may be several eV too narrow.", "r²SCAN+U can choose the wrong magnetic order, or give one to a crystal that really has none."], "caution": "Some of these results are doubtful; see the notes after them.", "values": {"formation_energy_eV_per_atom": -2.482, "energy_above_hull_meV_per_atom": 14, "band_gap_eV": 1.2, "density_g_per_cm3": 4.27, "volume_Å3_per_atom": 12.13, "magnetic_order": "ferrimagnetic", "kind_of_order_is_decided_in_this_method": true, "net_moment_μB_per_formula_unit": 1.0, "dimensions_of_bonding": 3, "is_polar": true, "nearest_neighbours_Å": {"Fe–O": 1.82, "Fe–F": 1.99}, "neighbours": {"Fe1 and Fe3": "1 O at 1.82 to 1.95 Å and 5 F at 2.01 to 2.16 Å [FeOF₅ octahedron, angles 76 to 103°]", "Fe2, Fe4, Fe5 and Fe6": "6 F at 1.99 to 2.14 Å [FeF₆ octahedron, angles 75 to 104°]", "O": "3 Fe (1 at 1.82 and 2 at 1.95 Å)", "F1 and F6": "3 Fe at 2.01 to 2.16 Å", "F2, F3, F4, F5, F7 and F8": "3 Fe at 1.99 to 2.16 Å"}, "shortest_distances_of_other_pairs_Å": {"Fe–Fe": 3.01}, "lowest_mixture_of_other_formulas": [{"formula": "FeF2", "space_group": "P4_2/mnm", "share_of_atoms": 0.9, "formation_energy_eV_per_atom": -2.537, "structure_is_from": "the Materials Project"}, {"formula": "Fe2O3", "space_group": "R-3c", "share_of_atoms": 0.056, "formation_energy_eV_per_atom": -1.703, "structure_is_from": "the Materials Project"}, {"formula": "FeF3", "space_group": "R-3c", "share_of_atoms": 0.044, "formation_energy_eV_per_atom": -2.638, "structure_is_from": "the Materials Project"}], "energy_above_that_mixture_meV_per_atom": 14}, "structure": {"cell": {"a": 16.276, "b": 6.745, "c": 6.63}, "sites": [["Fe", "2a", 0, 0, 0], ["Fe", "2b", 0.5, 0, 0.4616], ["Fe", "4c", 0.0925, 0, 0.4602], ["Fe", "4c", 0.1975, 0, 0.9608], ["Fe", "4c", 0.2969, 0, 0.4611], ["Fe", "4c", 0.3991, 0, 0.9615], ["O", "2a", 0, 0, 0.2744], ["F", "2a", 0, 0, 0.6937], ["F", "4c", 0.1924, 0, 0.6577], ["F", "4c", 0.1977, 0, 0.2614], ["F", "4c", 0.3988, 0, 0.2618], ["F", "4c", 0.3984, 0, 0.661], ["F", "4e", 0.5, 0.2014, 0.9614], ["F", "8f", 0.0947, 0.19, 0.9718], ["F", "8f", 0.298, 0.2012, 0.96]], "relaxed_in": "r²SCAN+U (U = 2.5 eV on Fe)", "before_relaxation": {"source": "a calculated one from the Materials Project", "space_group": "Amm2", "cell": {"a": 16.563, "b": 6.818, "c": 6.745}, "sites": [["Fe", "2a", 0, 0, 0], ["Fe", "2b", 0.5, 0, 0.4752], ["Fe", "4c", 0.0953, 0, 0.4659], ["Fe", "4c", 0.1999, 0, 0.9729], ["Fe", "4c", 0.2991, 0, 0.4757], ["Fe", "4c", 0.4001, 0, 0.9754], ["O", "2a", 0, 0, 0.2705], ["F", "2a", 0, 0, 0.6932], ["F", "4c", 0.1974, 0, 0.6714], ["F", "4c", 0.2, 0, 0.2742], ["F", "4c", 0.3999, 0, 0.2764], ["F", "4c", 0.3998, 0, 0.6743], ["F", "4e", 0.5, 0.2001, 0.9753], ["F", "8f", 0.0963, 0.1932, 0.9737], ["F", "8f", 0.2999, 0.1997, 0.9751]]}}, "notes_on_the_results": {"notes": ["Through their 1 O and 5 F, Fe1 and Fe3 each share edges with 2 Fe, and corners with 8 Fe (Fe–O/F–Fe 127 to 136°). Through their 6 F, Fe2 and Fe4 to Fe6 each share edges with 2 Fe, and corners with 8 Fe (Fe–F–Fe 125 to 131°).", "Another structure of this formula, one from the Materials Project in space group Amm2 too, lies 3 meV per atom below the crystal, which counts as a tie, and has nearly the same volume.", "Occupations of the d shells' natural orbitals, out of 1 for each spin, with U = 2.5 eV on Fe: Fe1, majority 1.00, 0.99 × 4 and minority 0.25, 0.16, 0.15, 0.14, 0.04; Fe2, majority 1.00 × 4, 0.99 and minority 0.99, 0.10, 0.06, 0.03 × 2; Fe3, majority 1.00 × 3, 0.99, 0.98 and minority 1.00, 0.12, 0.06, 0.04, 0.03; Fe4, majority 1.00 × 4, 0.99 and minority 0.99, 0.10, 0.06, 0.03 × 2. Other sites are left out.", "The electrons with a U may settle in several states, and this is the lowest that a search found in this cell.", "Whether the band gap is direct is left open, since the calculated cell is nearly 5 copies of a smaller one, whose bands it folds together."]}, "run_times": {"relaxation_and_ground_state": ["The learned potential PET-OMat, first guess at the structure, which DFT may not use (30 atoms): 12 s on 4 vCPUs (AMD EPYC).", "r²SCAN+U single point (30 atoms, 32 k-points, spin-polarised): 9.0 min on 4 vCPUs (Intel Xeon).", "r²SCAN+U search for the lowest filling of the orbitals, 2 runs (30 atoms, 9 k-points, spin-polarised, light settings): 93 s to 27 min each on 4 vCPUs (Intel Xeon).", "r²SCAN+U single point, 93 runs (30 atoms): from 28 s (18 k-points, light settings) to 2.3 min (32 k-points, spin-polarised) on 4 vCPUs (Intel Xeon), summing to 1.7 h.", "r²SCAN+U single point, 4 runs (spin-polarised): from 28 s (60 atoms, 12 k-points, light settings) to 83 s (30 atoms, 120 k-points) on 16 vCPUs (Intel Xeon), summing to 3.4 min.", "r²SCAN+U relaxation, 2 runs (30 atoms, 32 k-points, spin-polarised): 25 s (7 steps) and 95 s (8 steps) on 16 vCPUs.", "r²SCAN+U single point with band energies, 2 runs (30 atoms, 120 k-points, spin-polarised): 37 s (bands at 50 k-points) and 45 s (bands at 75 k-points) on 16 vCPUs (AMD EPYC).", "Together these used 11 vCPU-hours."]}}